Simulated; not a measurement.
{"formula": "VNi2Ru", "space_group": "P4/mmm", "property": "magnetic ground state among collinear orders", "method": {"name": "r²SCAN", "program": "dft", "known_error": "On metals of V to Ni other than oxides and halides in our tests, it told rightly whether a magnet has a net moment or is an antiferromagnet in 82 of 96, made strong magnets' net moments 14% too large on average, and gave moments to 13 of 22 that have no magnetic order. Its competing phases and elements may have used any of our builds. Put on one zero, their energies agreed within 0.13 meV per atom in nine of ten, but about one magnetic run in fifty ended in another state."}, "notes": ["The moments are spins alone, and a site's is that within a sphere whose radius is about 0.4 of its atom's shortest bond.", "Moments that are too large can reverse the polarisation's sign, as they do in iron.", "In our tests r²SCAN made most magnetic metals' net moments too large, a few by over half. A weak moment can be several times too large, and even a large one may not be real."], "caution": "Some of these results are doubtful; see the notes after them.", "structure": {"cell": {"a": 3.521, "c": 3.797}, "sites": [["V", "1a", 0, 0, 0], ["Ni", "2e", 0, 0.5, 0.5], ["Ru", "1c", 0.5, 0.5, 0]], "relaxed_in": "r²SCAN", "starting_structure": "a calculated one from the Alexandria database"}, "values": {"magnetic_order": "ferrimagnetic", "kind_of_order_is_decided_in_this_method": true, "net_moment_μB_per_formula_unit": 0.71, "magnetisation_T": 0.18, "site_moments_μB": {"V": -0.3, "Ni": 0.42, "Ru": 0.3}, "spin_polarisation_at_fermi_level_percent": -53, "list_of_orders": [{"order": "the ground state's order (spins opposed in all of the Ru–V pairs at 2.49 Å, none of the Ni–Ni pairs at 2.49 Å and none at 3.80 Å)", "energy_meV_per_magnetic_atom": 0}, {"order": "spins opposed in none of the Ni–Ni pairs at 2.49 Å and all at 3.80 Å (no moment on V, 0.2 μB on Ni and no moment on Ru)", "energy_meV_per_magnetic_atom": 8.5}, {"order": "spins opposed in half of the Ni–Ni pairs at 2.49 Å and all at 3.80 Å (no moment on V, 0.2 μB on Ni and no moment on Ru)", "energy_meV_per_magnetic_atom": 10.3}]}, "ground_state": {"method": "r²SCAN", "program": "dft", "energy_above_hull_meV_per_atom": 4}, "notes_on_the_results": {"notes": ["By their coarse meshes of k-points, the list's energies can be several meV off.", "The polarisation is averaged over about 0.1 eV, and is negative since it favours the minority spin.", "Spins are opposed in all of the Ru–V pairs at 2.49 Å and in none of the Ni–Ru pairs at 2.59 Å. DFT often gives a metal weak moments that the real one lacks, so this one's may not be real.", "This is the lowest state found from 13 collinear starts. The list's distances and energies, per V or Ni or Ru atom, are from rougher runs with fewer k-points, on the structure relaxed from parallel spins. Some spins of a parallel start turned over by themselves, so there is no relaxed parallel state to compare with. The list leaves out the state without moments, which lies at +10.8."]}}